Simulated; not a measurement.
{"formula": "FeTa2Se6", "space_group": "C2/m", "property": "electric field gradients and quadrupole couplings", "method": {"name": "r²SCAN+rVV10", "program": "dft", "known_error": "In our tests on 74 crystals, none a known magnet or with a U, 83 quadrupole couplings lay typically 10% from the measured ones, but small ones can be far off, and in four salts with nearly degenerate d orbitals Fe's Mössbauer splittings were mostly 1.6 to 3 times too large."}, "notes": ["The gradients are for atoms at rest. Vzz is the tensor's principal value of largest size. A coupling is the size of eQVzz/h, for the isotope's tabulated quadrupole moment Q (Stone, IAEA, INDC(NDS)-0833, 2021). A site's number counts its element's sites in the structure's order.", "Spin–orbit coupling is left out, which can move the gradients at and beside Ta. In our tests it moved some heavy elements' by next to nothing, and Bi's in Bi₂Se₃ by over half.", "The gradients are those of the magnetic state, whose order, uneven filling of the orbitals or slight distortion can give a site a gradient or an asymmetry that the structure's symmetry forbids. Where it makes a site's atoms differ, the largest is given. An NQR line leaves out the hyperfine field of that order, which would split it.", "The remaining notes are on the crystal's structure and ground state.", "Without a U, r²SCAN+rVV10 can turn an insulating sulfide or selenide with moments into a metal, as r²SCAN did GaV₄S₈ in our tests, though most such metals had no gap in HSE06 either.", "r²SCAN+rVV10 can give a metal moments that are too large, or that the real one lacks, and can choose the wrong order."], "caution": "Some of these results are doubtful; see the notes after them.", "values": {"sites": {"Fe": {"Vzz_1e21_V_per_m2": -1.59, "asymmetry": 0.28}, "Ta": {"Vzz_1e21_V_per_m2": 4.79, "asymmetry": 0.73, "Vzz_axis": "at 50° to its shortest bond (to Se)", "isotope": "181Ta", "quadrupole_coupling_size_MHz": 367, "highest_NQR_line_MHz": 74.1}, "Se1": {"Vzz_1e21_V_per_m2": -10.8, "asymmetry": 0.83}, "Se2": {"Vzz_1e21_V_per_m2": 8.53, "asymmetry": 0.33}, "Se3": {"Vzz_1e21_V_per_m2": 4.91, "asymmetry": 0.65}}}, "structure": {"cell": {"a": 12.786, "b": 3.401, "c": 10.416, "beta": 118.86}, "sites": [["Fe", "2a", 0, 0, 0], ["Ta", "4i", 0.3267, 0, 0.7159], ["Se", "4i", 0.0023, 0, 0.231], ["Se", "4i", 0.2121, 0, 0.1217], ["Se", "4i", 0.3367, 0, 0.4592]], "relaxed_in": "r²SCAN+rVV10", "starting_structure": "a calculated one from the Alexandria database"}, "ground_state": {"method": "r²SCAN+rVV10", "program": "dft", "energy_above_hull_meV_per_atom": 30, "magnetic_order": "antiferromagnetic", "kind_of_order_is_decided_in_this_method": false}, "notes_on_the_results": {"notes": ["By Löwdin's projections, Ta's d orbitals hold 3.84 electrons, and dxy + dx²−y² − (dxz + dyz)/2 − dz² is +0.01, with z along the axis of Vzz. These counts move charge from anions to cations, so they compare only between sites with like neighbours, and to about 0.03 electron. A positive imbalance makes Vzz more positive, but uneven p orbitals, which aren't counted, often outweigh it.", "At Fe, Se1, Se2 and Se3, a coarser mesh of k-points may change the gradient by up to a quarter, or by 0.04 × 10²¹ V/m² where it is small.", "Where the asymmetry is near 1, Vzz's sign and axis say little.", "The remaining notes are on the crystal's structure and ground state.", "The magnetic order is undecided, since the lowest states are too close to rank with confidence."]}, "run_times": {"this_property": ["r²SCAN+rVV10 single point with electric field gradients, 2 runs (18 atoms, spin-polarised): 66 s (240 k-points) and 1.7 min (480 k-points) on 16 vCPUs (AMD EPYC).", "r²SCAN+rVV10 single point (18 atoms, 240 k-points, spin-polarised): 96 s on 16 vCPUs (AMD EPYC).", "Together these used 70 vCPU-minutes."]}}